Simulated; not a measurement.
{"formula": "Na2PH", "space_group": "Cmcm", "property": "spin–orbit splittings at the band edges", "method": {"name": "r²SCAN with spin–orbit coupling", "program": "dft", "known_error": "In our tests on 11 semiconductors with no atom heavier than tellurium, r²SCAN's split-off energies were typically 5% under the measured ones (in Carrier and Wei, arXiv:cond-mat/0403409), while its gaps are usually too narrow, and its spin splittings have had only one test against measurement (Sakano et al., arXiv:1205.3005)."}, "notes": ["The bands, and so the gap, were made self-consistent with spin–orbit coupling, with no atom moved.", "The crystal has an inversion, which with time reversal keeps every level twofold, so no band's spins are split.", "The remaining notes are on the crystal's structure and ground state.", "The gap in r²SCAN is typically 20 to 30% too narrow, by our tests."], "values": {"r²SCAN_gap_without_the_coupling_eV": 1.91, "r²SCAN_gap_with_the_coupling_eV": 1.9, "valence_top_at": "Γ", "conduction_bottom_at": "Γ", "valence_spin_splitting_meV": 0, "valence_spin_splitting_coefficient_α_eV_Å": 0, "conduction_spin_splitting_meV": 0, "conduction_spin_splitting_coefficient_α_eV_Å": 0}, "structure": {"cell": {"a": 7.079, "b": 6.43, "c": 7.067}, "sites": [["Na", "8e", 0.247, 0, 0], ["P", "4c", 0, 0.2458, 0.25], ["H", "4c", 0, 0.4697, 0.25]], "relaxed_in": "r²SCAN", "starting_structure": "a guess, made by putting other elements into another crystal's structure, and relaxing or resizing it with learned potentials"}, "ground_state": {"method": "r²SCAN", "program": "dft", "energy_above_hull_meV_per_atom": 0, "magnetic_order": "none"}, "notes_on_the_results": {"notes": ["Without the coupling, neither edge is a threefold level that lies clear of the other bands, so no split-off energy is given."]}, "run_times": {"this_property": ["r²SCAN+SOC single point with band energies (8 atoms, 72 k-points, with a search for the band edges over many further k-points): 5 s on 16 vCPUs (AMD EPYC)."]}}